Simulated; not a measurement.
{"formula": "Gd6MoO12", "space_group": "R-3", "property": "surface energy and band edges", "of": {"face": "(1 1 -2 0)", "termination": "Gd, with O at 0.27 Å beneath it as cut"}, "method": {"name": "r²SCAN on a slab, with HSE06 for the band edges that are marked so", "program": "dft", "known_error": "Magnets with a gap are untested, and on ten faces of other crystals ionisation energies were on average 0.8 eV too low in r²SCAN and 0.4 eV off in HSE06, and up to 1.7 and 1.1 too low."}, "notes": ["The slab was started in the crystal's magnetic order, and no other was tried at the face.", "The moments are sizes, for each element's outermost atoms, however deep those lie. Each is within a sphere whose radius is about 0.4 of its atom's shortest bond, so a change in that bond at the face changes the value by that alone.", "The cut breaks 22.2 Gd–O (2.27 to 2.68 Å) bonds per nm², for the two new faces together.", "The slab's atoms weren't shaken in DFT, so any distortion that orders the orbitals at the face may have been missed. In our tests with a U on six faces whose ions have a choice of orbitals, shaking lowered two surface energies, by 12 and 23%.", "The slab is bare and stoichiometric. A learned potential (PET-OMat, with Tb for Gd) chose its cut and starting positions, from which r²SCAN relaxed it, with its middle held. A reconstruction may have been missed.", "The remaining notes are on the crystal's structure and ground state.", "The gap in r²SCAN is typically 20 to 30% too narrow, by our tests.", "r²SCAN can choose the wrong magnetic order, or give one to a crystal that really has none."], "values": {"surface_energy_J_per_m2": 1.17, "ionisation_energy_eV": 3.97, "electron_affinity_eV": 1.55, "ionisation_energy_hse06_eV": 4.66, "electron_affinity_hse06_eV": 1.16, "gap_at_face_eV": 2.42, "tensile_surface_stress_averaged_over_directions_N_per_m": 0.8, "outer_atoms_move_out_from_slab_middle_A": {"Gd": -0.18}, "moment_within_spheres_of_topmost_atoms_μB": {"Gd": 6.74}, "their_moment_within_spheres_in_the_crystal_μB": {"Gd": 6.83}}, "structure": {"cell": {"a": 9.884, "c": 9.473}, "sites": [["Gd", "18f", 0.0445, 0.2563, 0.6447], ["Mo", "3a", 0, 0, 0], ["O", "18f", 0.0342, 0.2243, 0.4014], ["O", "18f", 0.0392, 0.1812, 0.8895]], "relaxed_in": "r²SCAN", "starting_structure": "a guess, made by putting other elements into another crystal's structure, and relaxing or resizing it with learned potentials", "slab": {"atoms": 95, "thickness_A": 24.7, "surface_cell": {"a": 6.52, "b": 8.51, "gamma": 103.1}}}, "ground_state": {"method": "r²SCAN", "program": "dft", "energy_above_hull_meV_per_atom": 0, "magnetic_order": "antiferromagnetic"}, "run_times": {"this_property": ["The learned potential PET-OMat, first guess at the structure, which DFT may not use (19 atoms): 15 s on 4 vCPUs (AMD EPYC).", "The learned potential PET-OMat, screening and relaxations of candidate slabs, 5 runs: from 15 s (at most 96 atoms) to 11 min (at most 96 atoms, 13 faces) on 16 vCPUs (AMD EPYC), summing to 21 min.", "r²SCAN relaxation in a fixed cell, 6 runs (spin-polarised, cell with vacuum): from 61 s (76 atoms, 4 k-points, 7 steps) to 10 min (171 atoms, 3 k-points, 9 steps) on 16 vCPUs (AMD EPYC), summing to 25 min.", "r²SCAN single point, 9 runs (spin-polarised, cell with vacuum): from 43 s (76 atoms, 4 k-points) to 6.1 min (171 atoms, 4 k-points) on 16 vCPUs (AMD EPYC), summing to 21 min.", "r²SCAN single point, 3 runs (19 atoms, spin-polarised): from 60 s (52 k-points) to 84 s (72 k-points) on 4 vCPUs (AMD EPYC), summing to 3.5 min.", "r²SCAN single point with band energies, 3 runs (spin-polarised, cell with vacuum): from 4.0 min (114 atoms, 9 k-points, bands at 6 k-points) to 13 min (171 atoms, 4 k-points, bands at 11 k-points) on 16 vCPUs (AMD EPYC), summing to 25 min.", "r²SCAN single point with band energies (19 atoms, 54 k-points, bands at 1 k-point, spin-polarised): 24 s on 4 vCPUs (AMD EPYC).", "HSE06 single point with band energies (19 atoms, 54 k-points, bands at 4 k-points, spin-polarised): 3.5 min on 16 vCPUs (Intel Xeon).", "HSE06 single point, 3 runs (spin-polarised, cell with vacuum): from 2.8 min (57 atoms, 4 k-points) to 8.2 min (114 atoms, 2 k-points) on 16 vCPUs (AMD EPYC), summing to 16 min.", "Together these used 30 vCPU-hours.", "These runs were for 3 cuts of its faces together."]}}